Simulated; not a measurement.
{"series": "Quadrupole couplings: oxygen vacancies in amorphous In–Ga oxides", "what_changes": "Ga's share of the cations, and the rate of cooling where the members' names differ in it", "about": "These values are gathered from the members' own records, and the series may have further members that aren't given here. A pair of members is compared in the methods that have both. The methods disagree on it if two put it in opposite orders, each by more than any stated margin, and it's otherwise too close to tell if one is within that margin. Signs are counted likewise. A percentage is null where the mean size is within the margin. Agreement between methods doesn't show that they're right.", "quantities": [{"quantity": "the mean over a film of the size of ¹¹⁵In's C_Q at a metal with a share of the trapped electrons at charge 0, in MHz", "methods_and_checks": ["Plane-wave PAW DFT in VASP 6.6.1, with the potentials In_d, Ga_d_GW, Zn, O and H, at 450 eV, in a periodic amorphous cell of about 72 metal atoms, made self-consistent at the one k-point (¼, ¼, ¼). Each run begins with a rough one in PBEsol, which in a charged cell gives a BRMIX warning, as it starts from neutral atoms. Every run is a single point at a structure that r²SCAN relaxed in our DFT code, in a cell that a learned potential had quenched. A defect's structure is a minimum from a search about one site. It needn't be the lowest there, nor its charge the stable one. The cell has one defect for about 100 O, and a uniform background cancels any charge. Its O are matched to the perfect film's by the least movement, which also names any vacant site, and a distance from the defect is from the nearest of that site and its H. r²SCAN and LAK are meta-GGAs, and HSE06 is a screened hybrid. A quadrupole coupling, as NMR sees it, is C_Q = eQV_zz/h, where V_zz is the largest principal value in size of the electric field gradient at the nucleus, with the atoms at rest and no spin. η is that tensor's asymmetry, from 0 to 1, and near 1 the sign of C_Q means little. Q is 2.85783 for ²H, −25.58 for ¹⁷O, 772 for ¹¹⁵In, 107 for ⁷¹Ga and 122 for ⁶⁷Zn, in mb (Pyykkö, Mol. Phys. 116, 1328, 2018), the last good to 8%. The cores are frozen, so their polarisation is left out. The atoms described are any H, any hydroxyl's O, the nearest metal to any H on metal and, where electrons are trapped, the nearby metal or pair of metals whose spheres gain most s electrons in r²SCAN. Beside an H, those must also match the metals that hold the electrons in our DFT code. If that leaves no O or no metal, the most changed one is added, which is that within 4 Å whose 1s level the defect moves most, up or down. In, Ga and Zn count as bonded to O within 2.65, 2.35 and 2.5 Å, and to H within 2.45, 2.2 and 2.25, and H to O within 1.3. Against PySCF's r²SCAN with all electrons in 11 small molecules, the gradients at In, Ga and Zn were on average 10 to 12% too small with the usual potentials, and 2 to 4% with semicore ones, which free the next s and p shells. With either they were about 4% too small at O, and 3% too large at H. In four cells of amorphous InGaZnO₄, semicore potentials raised In's by 10%, Ga's by 9% and Zn's by 4%. No value here is corrected for that. In five defects' cells with the usual potentials, a cutoff of 600 eV or four k-points moved an element's in r²SCAN by under 1% on average. No larger cell was tried, and no second code has repeated a film. Against seven measured couplings of Zn, Ga and O in crystalline oxides and hydroxides, r²SCAN's median miss was 20%, which misses our bar of 15%, LAK's 20% and HSE06's 18%. r²SCAN's were 20 to 26% too small at three Ga, 43% at the one Zn, and up to 17% too large at three O. With semicore potentials, which we tried afterwards, its median miss was 18%. We found none at In or H, or in a film. Sites with no such form, which can be most of them, give no value. Two sites that lead to one form count once, and a quantity is over those that have it in all its methods. The methods share their atoms, so they can agree on a difference that is only the sample's scatter."], "members": [{"member": "In:Ga:Zn = 1:0:0, cooled at 30 K/ps", "note": "Over 36 values, with a standard error of about 14. In 24, the form is shallow in r²SCAN, and may ionise in a larger cell. In 8, the form relaxes to another structure in HSE06. In 5, the form leaves a lasting rearrangement of the film.", "r²SCAN": 207.0, "LAK": 210.0, "HSE06": 219.0}, {"member": "In:Ga:Zn = 3:1:0, cooled at 10 K/ps", "note": "Over 35 values, with a standard error of about 12. In 18, the form is shallow in r²SCAN, and may ionise in a larger cell. In 3, the form leaves a lasting rearrangement of the film. In 2, the form relaxes to another structure in HSE06.", "r²SCAN": 211.0, "LAK": 217.0, "HSE06": 225.0}, {"member": "In:Ga:Zn = 2:1:0, cooled at 10 K/ps", "note": "Over 40 values, with a standard error of about 15. In 5, the form leaves a lasting rearrangement of the film. In 12, the form is shallow in r²SCAN, and may ionise in a larger cell. In 2, the form relaxes to another structure in HSE06.", "r²SCAN": 211.0, "LAK": 218.0, "HSE06": 225.0}, {"member": "In:Ga:Zn = 1:1:0, cooled at 10 K/ps", "note": "Over 30 values, with a standard error of about 16. In 1, the form is shallow in r²SCAN, and may ionise in a larger cell. In 4, the form leaves a lasting rearrangement of the film. In 1, the form relaxes to another structure in HSE06.", "r²SCAN": 255.0, "LAK": 260.0, "HSE06": 271.0}, {"member": "In:Ga:Zn = 1:2:0, cooled at 10 K/ps", "note": "Over 25 values, with a standard error of about 20. In 2, the form leaves a lasting rearrangement of the film. In 1, the form is shallow in r²SCAN, and may ionise in a larger cell.", "r²SCAN": 298.0, "LAK": 304.0, "HSE06": 317.0}, {"member": "In:Ga:Zn = 1:5:0, cooled at 10 K/ps", "note": "Over 11 values, with a standard error of about 21. In 1, the form leaves a lasting rearrangement of the film.", "r²SCAN": 294.0, "LAK": 300.0, "HSE06": 312.0}], "agreement": {"margin": 29.0, "all methods": {"on_each_member's_sign": {"agree": 6, "disagree": 0}, "on_each_pair's_order": {"agree": 11, "disagree": 0, "too_close_to_tell": 4}}, "LAK against r²SCAN": {"on_each_member's_sign": {"agree": 6, "disagree": 0}, "on_each_pair's_order": {"agree": 11, "disagree": 0, "too_close_to_tell": 4}, "mean_difference": 5.5, "mean_absolute_difference_as_percent_of_the_mean_size": 2.2, "mean_absolute_difference_in_changes_between_members_as_percent_of_their_mean_size": 3.1}, "HSE06 against r²SCAN": {"on_each_member's_sign": {"agree": 6, "disagree": 0}, "on_each_pair's_order": {"agree": 11, "disagree": 0, "too_close_to_tell": 4}, "mean_difference": 15.5, "mean_absolute_difference_as_percent_of_the_mean_size": 6.3, "mean_absolute_difference_in_changes_between_members_as_percent_of_their_mean_size": 6.6}}}, {"quantity": "the mean over a film of the size of ¹¹⁵In's C_Q at the most changed metal within 4 Å at charge +2, in MHz", "methods_and_checks": ["Plane-wave PAW DFT in VASP 6.6.1, with the potentials In_d, Ga_d_GW, Zn, O and H, at 450 eV, in a periodic amorphous cell of about 72 metal atoms, made self-consistent at the one k-point (¼, ¼, ¼). Each run begins with a rough one in PBEsol, which in a charged cell gives a BRMIX warning, as it starts from neutral atoms. Every run is a single point at a structure that r²SCAN relaxed in our DFT code, in a cell that a learned potential had quenched. A defect's structure is a minimum from a search about one site. It needn't be the lowest there, nor its charge the stable one. The cell has one defect for about 100 O, and a uniform background cancels any charge. Its O are matched to the perfect film's by the least movement, which also names any vacant site, and a distance from the defect is from the nearest of that site and its H. r²SCAN and LAK are meta-GGAs, and HSE06 is a screened hybrid. A quadrupole coupling, as NMR sees it, is C_Q = eQV_zz/h, where V_zz is the largest principal value in size of the electric field gradient at the nucleus, with the atoms at rest and no spin. η is that tensor's asymmetry, from 0 to 1, and near 1 the sign of C_Q means little. Q is 2.85783 for ²H, −25.58 for ¹⁷O, 772 for ¹¹⁵In, 107 for ⁷¹Ga and 122 for ⁶⁷Zn, in mb (Pyykkö, Mol. Phys. 116, 1328, 2018), the last good to 8%. The cores are frozen, so their polarisation is left out. The atoms described are any H, any hydroxyl's O, the nearest metal to any H on metal and, where electrons are trapped, the nearby metal or pair of metals whose spheres gain most s electrons in r²SCAN. Beside an H, those must also match the metals that hold the electrons in our DFT code. If that leaves no O or no metal, the most changed one is added, which is that within 4 Å whose 1s level the defect moves most, up or down. In, Ga and Zn count as bonded to O within 2.65, 2.35 and 2.5 Å, and to H within 2.45, 2.2 and 2.25, and H to O within 1.3. Against PySCF's r²SCAN with all electrons in 11 small molecules, the gradients at In, Ga and Zn were on average 10 to 12% too small with the usual potentials, and 2 to 4% with semicore ones, which free the next s and p shells. With either they were about 4% too small at O, and 3% too large at H. In four cells of amorphous InGaZnO₄, semicore potentials raised In's by 10%, Ga's by 9% and Zn's by 4%. No value here is corrected for that. In five defects' cells with the usual potentials, a cutoff of 600 eV or four k-points moved an element's in r²SCAN by under 1% on average. No larger cell was tried, and no second code has repeated a film. Against seven measured couplings of Zn, Ga and O in crystalline oxides and hydroxides, r²SCAN's median miss was 20%, which misses our bar of 15%, LAK's 20% and HSE06's 18%. r²SCAN's were 20 to 26% too small at three Ga, 43% at the one Zn, and up to 17% too large at three O. With semicore potentials, which we tried afterwards, its median miss was 18%. We found none at In or H, or in a film. Sites with no such form, which can be most of them, give no value. Two sites that lead to one form count once, and a quantity is over those that have it in all its methods. The methods share their atoms, so they can agree on a difference that is only the sample's scatter."], "members": [{"member": "In:Ga:Zn = 1:0:0, cooled at 30 K/ps", "note": "Over 29 values, with a standard error of about 14. In 10, the form leaves a lasting rearrangement of the film. In 1, the form relaxes to another structure in HSE06. In 2, the form lies over another that a wider search found at its site.", "r²SCAN": 258.0, "LAK": 254.0, "HSE06": 273.0}, {"member": "In:Ga:Zn = 3:1:0, cooled at 10 K/ps", "note": "Over 27 values, with a standard error of about 17. In 12, the form leaves a lasting rearrangement of the film. In 6, the form lies over another that a wider search found at its site. In 1, the form relaxes to another structure in HSE06.", "r²SCAN": 254.0, "LAK": 251.0, "HSE06": 268.0}, {"member": "In:Ga:Zn = 2:1:0, cooled at 10 K/ps", "note": "Over 21 values, with a standard error of about 19. In 6, the form leaves a lasting rearrangement of the film. In 4, the form lies over another that a wider search found at its site.", "r²SCAN": 268.0, "LAK": 265.0, "HSE06": 283.0}, {"member": "In:Ga:Zn = 1:1:0, cooled at 10 K/ps", "note": "Over 27 values, with a standard error of about 14. In 8, the form leaves a lasting rearrangement of the film. In 7, the form lies over another that a wider search found at its site. In 1, the form relaxes to another structure in HSE06.", "r²SCAN": 243.0, "LAK": 240.0, "HSE06": 257.0}, {"member": "In:Ga:Zn = 1:2:0, cooled at 10 K/ps", "note": "Over 16 values, with a standard error of about 22. In 4, the form lies over another that a wider search found at its site. In 8, the form leaves a lasting rearrangement of the film.", "r²SCAN": 278.0, "LAK": 275.0, "HSE06": 293.0}, {"member": "In:Ga:Zn = 1:5:0, cooled at 10 K/ps", "note": "Over 6 values, with a standard error of about 36. In 5, the form leaves a lasting rearrangement of the film. In 1, the form lies over another that a wider search found at its site. In 2, the form relaxes to another structure in HSE06.", "r²SCAN": 258.0, "LAK": 254.0, "HSE06": 270.0}], "agreement": {"margin": 51.0, "all methods": {"on_each_member's_sign": {"agree": 6, "disagree": 0}, "on_each_pair's_order": {"agree": 0, "disagree": 0, "too_close_to_tell": 15}}, "LAK against r²SCAN": {"on_each_member's_sign": {"agree": 6, "disagree": 0}, "on_each_pair's_order": {"agree": 0, "disagree": 0, "too_close_to_tell": 15}, "mean_difference": -3.33, "mean_absolute_difference_as_percent_of_the_mean_size": 1.3, "mean_absolute_difference_in_changes_between_members_as_percent_of_their_mean_size": null}, "HSE06 against r²SCAN": {"on_each_member's_sign": {"agree": 6, "disagree": 0}, "on_each_pair's_order": {"agree": 0, "disagree": 0, "too_close_to_tell": 15}, "mean_difference": 14.2, "mean_absolute_difference_as_percent_of_the_mean_size": 5.5, "mean_absolute_difference_in_changes_between_members_as_percent_of_their_mean_size": null}}}, {"quantity": "the mean over a film of the size of ¹⁷O's C_Q at the most changed O within 4 Å at charge +2, in MHz", "methods_and_checks": ["Plane-wave PAW DFT in VASP 6.6.1, with the potentials In_d, Ga_d_GW, Zn, O and H, at 450 eV, in a periodic amorphous cell of about 72 metal atoms, made self-consistent at the one k-point (¼, ¼, ¼). Each run begins with a rough one in PBEsol, which in a charged cell gives a BRMIX warning, as it starts from neutral atoms. Every run is a single point at a structure that r²SCAN relaxed in our DFT code, in a cell that a learned potential had quenched. A defect's structure is a minimum from a search about one site. It needn't be the lowest there, nor its charge the stable one. The cell has one defect for about 100 O, and a uniform background cancels any charge. Its O are matched to the perfect film's by the least movement, which also names any vacant site, and a distance from the defect is from the nearest of that site and its H. r²SCAN and LAK are meta-GGAs, and HSE06 is a screened hybrid. A quadrupole coupling, as NMR sees it, is C_Q = eQV_zz/h, where V_zz is the largest principal value in size of the electric field gradient at the nucleus, with the atoms at rest and no spin. η is that tensor's asymmetry, from 0 to 1, and near 1 the sign of C_Q means little. Q is 2.85783 for ²H, −25.58 for ¹⁷O, 772 for ¹¹⁵In, 107 for ⁷¹Ga and 122 for ⁶⁷Zn, in mb (Pyykkö, Mol. Phys. 116, 1328, 2018), the last good to 8%. The cores are frozen, so their polarisation is left out. The atoms described are any H, any hydroxyl's O, the nearest metal to any H on metal and, where electrons are trapped, the nearby metal or pair of metals whose spheres gain most s electrons in r²SCAN. Beside an H, those must also match the metals that hold the electrons in our DFT code. If that leaves no O or no metal, the most changed one is added, which is that within 4 Å whose 1s level the defect moves most, up or down. In, Ga and Zn count as bonded to O within 2.65, 2.35 and 2.5 Å, and to H within 2.45, 2.2 and 2.25, and H to O within 1.3. Against PySCF's r²SCAN with all electrons in 11 small molecules, the gradients at In, Ga and Zn were on average 10 to 12% too small with the usual potentials, and 2 to 4% with semicore ones, which free the next s and p shells. With either they were about 4% too small at O, and 3% too large at H. In four cells of amorphous InGaZnO₄, semicore potentials raised In's by 10%, Ga's by 9% and Zn's by 4%. No value here is corrected for that. In five defects' cells with the usual potentials, a cutoff of 600 eV or four k-points moved an element's in r²SCAN by under 1% on average. No larger cell was tried, and no second code has repeated a film. Against seven measured couplings of Zn, Ga and O in crystalline oxides and hydroxides, r²SCAN's median miss was 20%, which misses our bar of 15%, LAK's 20% and HSE06's 18%. r²SCAN's were 20 to 26% too small at three Ga, 43% at the one Zn, and up to 17% too large at three O. With semicore potentials, which we tried afterwards, its median miss was 18%. We found none at In or H, or in a film. Sites with no such form, which can be most of them, give no value. Two sites that lead to one form count once, and a quantity is over those that have it in all its methods. The methods share their atoms, so they can agree on a difference that is only the sample's scatter."], "members": [{"member": "In:Ga:Zn = 1:0:0, cooled at 30 K/ps", "note": "Over 29 values, with a standard error of about 0.30. In 10, the form leaves a lasting rearrangement of the film. In 1, the form relaxes to another structure in HSE06. In 2, the form lies over another that a wider search found at its site.", "r²SCAN": 3.81, "LAK": 3.53, "HSE06": 4.02}, {"member": "In:Ga:Zn = 3:1:0, cooled at 10 K/ps", "note": "Over 35 values, with a standard error of about 0.22. In 14, the form leaves a lasting rearrangement of the film. In 8, the form lies over another that a wider search found at its site. In 2, the form relaxes to another structure in HSE06.", "r²SCAN": 3.69, "LAK": 3.47, "HSE06": 3.85}, {"member": "In:Ga:Zn = 2:1:0, cooled at 10 K/ps", "note": "Over 35 values, with a standard error of about 0.23. In 12, the form leaves a lasting rearrangement of the film. In 2, the form relaxes to another structure in HSE06. In 9, the form lies over another that a wider search found at its site.", "r²SCAN": 4.2, "LAK": 3.94, "HSE06": 4.38}, {"member": "In:Ga:Zn = 1:1:0, cooled at 10 K/ps", "note": "Over 38 values, with a standard error of about 0.25. In 12, the form leaves a lasting rearrangement of the film. In 12, the form lies over another that a wider search found at its site. In 1, the form relaxes to another structure in HSE06.", "r²SCAN": 3.98, "LAK": 3.72, "HSE06": 4.14}, {"member": "In:Ga:Zn = 1:2:0, cooled at 10 K/ps", "note": "Over 37 values, with a standard error of about 0.29. In 16, the form leaves a lasting rearrangement of the film. In 12, the form lies over another that a wider search found at its site.", "r²SCAN": 4.87, "LAK": 4.59, "HSE06": 5.04}, {"member": "In:Ga:Zn = 1:5:0, cooled at 10 K/ps", "note": "Over 38 values, with a standard error of about 0.20. In 9, the form lies over another that a wider search found at its site. In 20, the form leaves a lasting rearrangement of the film. In 2, the form relaxes to another structure in HSE06.", "r²SCAN": 5.26, "LAK": 4.96, "HSE06": 5.42}, {"member": "In:Ga:Zn = 0:1:0, cooled at 10 K/ps", "note": "Over 39 values, with a standard error of about 0.17. In 10, the form lies over another that a wider search found at its site. In 15, the form leaves a lasting rearrangement of the film. In 2, the form relaxes to another structure in HSE06.", "r²SCAN": 5.58, "LAK": 5.28, "HSE06": 5.73}], "agreement": {"margin": 0.42, "all methods": {"on_each_member's_sign": {"agree": 7, "disagree": 0}, "on_each_pair's_order": {"agree": 14, "disagree": 0, "too_close_to_tell": 7}}, "LAK against r²SCAN": {"on_each_member's_sign": {"agree": 7, "disagree": 0}, "on_each_pair's_order": {"agree": 14, "disagree": 0, "too_close_to_tell": 7}, "mean_difference": -0.271, "mean_absolute_difference_as_percent_of_the_mean_size": 6.1, "mean_absolute_difference_in_changes_between_members_as_percent_of_their_mean_size": 3.6}, "HSE06 against r²SCAN": {"on_each_member's_sign": {"agree": 7, "disagree": 0}, "on_each_pair's_order": {"agree": 14, "disagree": 0, "too_close_to_tell": 7}, "mean_difference": 0.17, "mean_absolute_difference_as_percent_of_the_mean_size": 3.8, "mean_absolute_difference_in_changes_between_members_as_percent_of_their_mean_size": 2.4}}}, {"quantity": "the mean over a film of the size of ¹⁷O's C_Q at the most changed O within 4 Å at charge 0, in MHz", "methods_and_checks": ["Plane-wave PAW DFT in VASP 6.6.1, with the potentials In_d, Ga_d_GW, Zn, O and H, at 450 eV, in a periodic amorphous cell of about 72 metal atoms, made self-consistent at the one k-point (¼, ¼, ¼). Each run begins with a rough one in PBEsol, which in a charged cell gives a BRMIX warning, as it starts from neutral atoms. Every run is a single point at a structure that r²SCAN relaxed in our DFT code, in a cell that a learned potential had quenched. A defect's structure is a minimum from a search about one site. It needn't be the lowest there, nor its charge the stable one. The cell has one defect for about 100 O, and a uniform background cancels any charge. Its O are matched to the perfect film's by the least movement, which also names any vacant site, and a distance from the defect is from the nearest of that site and its H. r²SCAN and LAK are meta-GGAs, and HSE06 is a screened hybrid. A quadrupole coupling, as NMR sees it, is C_Q = eQV_zz/h, where V_zz is the largest principal value in size of the electric field gradient at the nucleus, with the atoms at rest and no spin. η is that tensor's asymmetry, from 0 to 1, and near 1 the sign of C_Q means little. Q is 2.85783 for ²H, −25.58 for ¹⁷O, 772 for ¹¹⁵In, 107 for ⁷¹Ga and 122 for ⁶⁷Zn, in mb (Pyykkö, Mol. Phys. 116, 1328, 2018), the last good to 8%. The cores are frozen, so their polarisation is left out. The atoms described are any H, any hydroxyl's O, the nearest metal to any H on metal and, where electrons are trapped, the nearby metal or pair of metals whose spheres gain most s electrons in r²SCAN. Beside an H, those must also match the metals that hold the electrons in our DFT code. If that leaves no O or no metal, the most changed one is added, which is that within 4 Å whose 1s level the defect moves most, up or down. In, Ga and Zn count as bonded to O within 2.65, 2.35 and 2.5 Å, and to H within 2.45, 2.2 and 2.25, and H to O within 1.3. Against PySCF's r²SCAN with all electrons in 11 small molecules, the gradients at In, Ga and Zn were on average 10 to 12% too small with the usual potentials, and 2 to 4% with semicore ones, which free the next s and p shells. With either they were about 4% too small at O, and 3% too large at H. In four cells of amorphous InGaZnO₄, semicore potentials raised In's by 10%, Ga's by 9% and Zn's by 4%. No value here is corrected for that. In five defects' cells with the usual potentials, a cutoff of 600 eV or four k-points moved an element's in r²SCAN by under 1% on average. No larger cell was tried, and no second code has repeated a film. Against seven measured couplings of Zn, Ga and O in crystalline oxides and hydroxides, r²SCAN's median miss was 20%, which misses our bar of 15%, LAK's 20% and HSE06's 18%. r²SCAN's were 20 to 26% too small at three Ga, 43% at the one Zn, and up to 17% too large at three O. With semicore potentials, which we tried afterwards, its median miss was 18%. We found none at In or H, or in a film. Sites with no such form, which can be most of them, give no value. Two sites that lead to one form count once, and a quantity is over those that have it in all its methods. The methods share their atoms, so they can agree on a difference that is only the sample's scatter."], "members": [{"member": "In:Ga:Zn = 1:0:0, cooled at 30 K/ps", "note": "Over 21 values, with a standard error of about 0.30. In 15, the form is shallow in r²SCAN, and may ionise in a larger cell. In 5, the form relaxes to another structure in HSE06. In 4, the form leaves a lasting rearrangement of the film.", "r²SCAN": 3.49, "LAK": 3.23, "HSE06": 3.69}, {"member": "In:Ga:Zn = 3:1:0, cooled at 10 K/ps", "note": "Over 28 values, with a standard error of about 0.31. In 12, the form is shallow in r²SCAN, and may ionise in a larger cell. In 2, the form leaves a lasting rearrangement of the film. In 2, the form relaxes to another structure in HSE06.", "r²SCAN": 3.86, "LAK": 3.61, "HSE06": 4.03}, {"member": "In:Ga:Zn = 2:1:0, cooled at 10 K/ps", "note": "Over 29 values, with a standard error of about 0.21. In 5, the form leaves a lasting rearrangement of the film. In 8, the form is shallow in r²SCAN, and may ionise in a larger cell. In 2, the form relaxes to another structure in HSE06.", "r²SCAN": 3.68, "LAK": 3.48, "HSE06": 3.82}, {"member": "In:Ga:Zn = 1:1:0, cooled at 10 K/ps", "note": "Over 32 values, with a standard error of about 0.25. In 1, the form is shallow in r²SCAN, and may ionise in a larger cell. In 4, the form leaves a lasting rearrangement of the film. In 1, the form relaxes to another structure in HSE06.", "r²SCAN": 4.55, "LAK": 4.25, "HSE06": 4.75}, {"member": "In:Ga:Zn = 1:2:0, cooled at 10 K/ps", "note": "Over 33 values, with a standard error of about 0.23. In 4, the form leaves a lasting rearrangement of the film. In 1, the form is shallow in r²SCAN, and may ionise in a larger cell.", "r²SCAN": 4.67, "LAK": 4.36, "HSE06": 4.85}, {"member": "In:Ga:Zn = 1:5:0, cooled at 10 K/ps", "note": "Over 32 values, with a standard error of about 0.16. In 6, the form leaves a lasting rearrangement of the film.", "r²SCAN": 5.06, "LAK": 4.76, "HSE06": 5.23}, {"member": "In:Ga:Zn = 0:1:0, cooled at 10 K/ps", "note": "Over 33 values, with a standard error of about 0.18. In 6, the form leaves a lasting rearrangement of the film. In 1, the form lies over another that a wider search found at its site.", "r²SCAN": 5.37, "LAK": 5.06, "HSE06": 5.54}], "agreement": {"margin": 0.44, "all methods": {"on_each_member's_sign": {"agree": 7, "disagree": 0}, "on_each_pair's_order": {"agree": 15, "disagree": 0, "too_close_to_tell": 6}}, "LAK against r²SCAN": {"on_each_member's_sign": {"agree": 7, "disagree": 0}, "on_each_pair's_order": {"agree": 15, "disagree": 0, "too_close_to_tell": 6}, "mean_difference": -0.276, "mean_absolute_difference_as_percent_of_the_mean_size": 6.3, "mean_absolute_difference_in_changes_between_members_as_percent_of_their_mean_size": 5.3}, "HSE06 against r²SCAN": {"on_each_member's_sign": {"agree": 7, "disagree": 0}, "on_each_pair's_order": {"agree": 15, "disagree": 0, "too_close_to_tell": 6}, "mean_difference": 0.176, "mean_absolute_difference_as_percent_of_the_mean_size": 4.0, "mean_absolute_difference_in_changes_between_members_as_percent_of_their_mean_size": 2.7}}}, {"quantity": "the mean over a film of the size of ⁷¹Ga's C_Q at a metal with a share of the trapped electrons at charge 0, in MHz", "methods_and_checks": ["Plane-wave PAW DFT in VASP 6.6.1, with the potentials In_d, Ga_d_GW, Zn, O and H, at 450 eV, in a periodic amorphous cell of about 72 metal atoms, made self-consistent at the one k-point (¼, ¼, ¼). Each run begins with a rough one in PBEsol, which in a charged cell gives a BRMIX warning, as it starts from neutral atoms. Every run is a single point at a structure that r²SCAN relaxed in our DFT code, in a cell that a learned potential had quenched. A defect's structure is a minimum from a search about one site. It needn't be the lowest there, nor its charge the stable one. The cell has one defect for about 100 O, and a uniform background cancels any charge. Its O are matched to the perfect film's by the least movement, which also names any vacant site, and a distance from the defect is from the nearest of that site and its H. r²SCAN and LAK are meta-GGAs, and HSE06 is a screened hybrid. A quadrupole coupling, as NMR sees it, is C_Q = eQV_zz/h, where V_zz is the largest principal value in size of the electric field gradient at the nucleus, with the atoms at rest and no spin. η is that tensor's asymmetry, from 0 to 1, and near 1 the sign of C_Q means little. Q is 2.85783 for ²H, −25.58 for ¹⁷O, 772 for ¹¹⁵In, 107 for ⁷¹Ga and 122 for ⁶⁷Zn, in mb (Pyykkö, Mol. Phys. 116, 1328, 2018), the last good to 8%. The cores are frozen, so their polarisation is left out. The atoms described are any H, any hydroxyl's O, the nearest metal to any H on metal and, where electrons are trapped, the nearby metal or pair of metals whose spheres gain most s electrons in r²SCAN. Beside an H, those must also match the metals that hold the electrons in our DFT code. If that leaves no O or no metal, the most changed one is added, which is that within 4 Å whose 1s level the defect moves most, up or down. In, Ga and Zn count as bonded to O within 2.65, 2.35 and 2.5 Å, and to H within 2.45, 2.2 and 2.25, and H to O within 1.3. Against PySCF's r²SCAN with all electrons in 11 small molecules, the gradients at In, Ga and Zn were on average 10 to 12% too small with the usual potentials, and 2 to 4% with semicore ones, which free the next s and p shells. With either they were about 4% too small at O, and 3% too large at H. In four cells of amorphous InGaZnO₄, semicore potentials raised In's by 10%, Ga's by 9% and Zn's by 4%. No value here is corrected for that. In five defects' cells with the usual potentials, a cutoff of 600 eV or four k-points moved an element's in r²SCAN by under 1% on average. No larger cell was tried, and no second code has repeated a film. Against seven measured couplings of Zn, Ga and O in crystalline oxides and hydroxides, r²SCAN's median miss was 20%, which misses our bar of 15%, LAK's 20% and HSE06's 18%. r²SCAN's were 20 to 26% too small at three Ga, 43% at the one Zn, and up to 17% too large at three O. With semicore potentials, which we tried afterwards, its median miss was 18%. We found none at In or H, or in a film. Sites with no such form, which can be most of them, give no value. Two sites that lead to one form count once, and a quantity is over those that have it in all its methods. The methods share their atoms, so they can agree on a difference that is only the sample's scatter."], "members": [{"member": "In:Ga:Zn = 3:1:0, cooled at 10 K/ps", "note": "Over 14 values, with a standard error of about 1.4. In 3, the form is shallow in r²SCAN, and may ionise in a larger cell. In 1, the form relaxes to another structure in HSE06.", "r²SCAN": 17.2, "LAK": 18.2, "HSE06": 18.0}, {"member": "In:Ga:Zn = 2:1:0, cooled at 10 K/ps", "note": "Over 16 values, with a standard error of about 1.4. In 5, the form leaves a lasting rearrangement of the film. In 3, the form is shallow in r²SCAN, and may ionise in a larger cell. In 2, the form relaxes to another structure in HSE06.", "r²SCAN": 16.4, "LAK": 17.2, "HSE06": 17.0}, {"member": "In:Ga:Zn = 1:1:0, cooled at 10 K/ps", "note": "Over 30 values, with a standard error of about 1.0. In 1, the form is shallow in r²SCAN, and may ionise in a larger cell. In 4, the form leaves a lasting rearrangement of the film. In 1, the form relaxes to another structure in HSE06.", "r²SCAN": 18.5, "LAK": 19.5, "HSE06": 19.3}, {"member": "In:Ga:Zn = 1:2:0, cooled at 10 K/ps", "note": "Over 38 values, with a standard error of about 1.2. In 5, the form leaves a lasting rearrangement of the film. In 1, the form is shallow in r²SCAN, and may ionise in a larger cell.", "r²SCAN": 20.5, "LAK": 21.6, "HSE06": 21.3}, {"member": "In:Ga:Zn = 1:5:0, cooled at 10 K/ps", "note": "Over 50 values, with a standard error of about 0.9. In 11, the form leaves a lasting rearrangement of the film.", "r²SCAN": 22.0, "LAK": 23.1, "HSE06": 22.9}, {"member": "In:Ga:Zn = 0:1:0, cooled at 10 K/ps", "note": "Over 60 values, with a standard error of about 0.9. In 12, the form leaves a lasting rearrangement of the film. In 2, the form lies over another that a wider search found at its site.", "r²SCAN": 22.1, "LAK": 23.3, "HSE06": 23.0}], "agreement": {"margin": 2.0, "all methods": {"on_each_member's_sign": {"agree": 6, "disagree": 0}, "on_each_pair's_order": {"agree": 9, "disagree": 0, "too_close_to_tell": 6}}, "LAK against r²SCAN": {"on_each_member's_sign": {"agree": 6, "disagree": 0}, "on_each_pair's_order": {"agree": 9, "disagree": 0, "too_close_to_tell": 6}, "mean_difference": 1.03, "mean_absolute_difference_as_percent_of_the_mean_size": 5.3, "mean_absolute_difference_in_changes_between_members_as_percent_of_their_mean_size": 5.3}, "HSE06 against r²SCAN": {"on_each_member's_sign": {"agree": 6, "disagree": 0}, "on_each_pair's_order": {"agree": 9, "disagree": 0, "too_close_to_tell": 6}, "mean_difference": 0.8, "mean_absolute_difference_as_percent_of_the_mean_size": 4.1, "mean_absolute_difference_in_changes_between_members_as_percent_of_their_mean_size": 4.0}}}, {"quantity": "the mean over a film of the size of ⁷¹Ga's C_Q at the most changed metal within 4 Å at charge +2, in MHz", "methods_and_checks": ["Plane-wave PAW DFT in VASP 6.6.1, with the potentials In_d, Ga_d_GW, Zn, O and H, at 450 eV, in a periodic amorphous cell of about 72 metal atoms, made self-consistent at the one k-point (¼, ¼, ¼). Each run begins with a rough one in PBEsol, which in a charged cell gives a BRMIX warning, as it starts from neutral atoms. Every run is a single point at a structure that r²SCAN relaxed in our DFT code, in a cell that a learned potential had quenched. A defect's structure is a minimum from a search about one site. It needn't be the lowest there, nor its charge the stable one. The cell has one defect for about 100 O, and a uniform background cancels any charge. Its O are matched to the perfect film's by the least movement, which also names any vacant site, and a distance from the defect is from the nearest of that site and its H. r²SCAN and LAK are meta-GGAs, and HSE06 is a screened hybrid. A quadrupole coupling, as NMR sees it, is C_Q = eQV_zz/h, where V_zz is the largest principal value in size of the electric field gradient at the nucleus, with the atoms at rest and no spin. η is that tensor's asymmetry, from 0 to 1, and near 1 the sign of C_Q means little. Q is 2.85783 for ²H, −25.58 for ¹⁷O, 772 for ¹¹⁵In, 107 for ⁷¹Ga and 122 for ⁶⁷Zn, in mb (Pyykkö, Mol. Phys. 116, 1328, 2018), the last good to 8%. The cores are frozen, so their polarisation is left out. The atoms described are any H, any hydroxyl's O, the nearest metal to any H on metal and, where electrons are trapped, the nearby metal or pair of metals whose spheres gain most s electrons in r²SCAN. Beside an H, those must also match the metals that hold the electrons in our DFT code. If that leaves no O or no metal, the most changed one is added, which is that within 4 Å whose 1s level the defect moves most, up or down. In, Ga and Zn count as bonded to O within 2.65, 2.35 and 2.5 Å, and to H within 2.45, 2.2 and 2.25, and H to O within 1.3. Against PySCF's r²SCAN with all electrons in 11 small molecules, the gradients at In, Ga and Zn were on average 10 to 12% too small with the usual potentials, and 2 to 4% with semicore ones, which free the next s and p shells. With either they were about 4% too small at O, and 3% too large at H. In four cells of amorphous InGaZnO₄, semicore potentials raised In's by 10%, Ga's by 9% and Zn's by 4%. No value here is corrected for that. In five defects' cells with the usual potentials, a cutoff of 600 eV or four k-points moved an element's in r²SCAN by under 1% on average. No larger cell was tried, and no second code has repeated a film. Against seven measured couplings of Zn, Ga and O in crystalline oxides and hydroxides, r²SCAN's median miss was 20%, which misses our bar of 15%, LAK's 20% and HSE06's 18%. r²SCAN's were 20 to 26% too small at three Ga, 43% at the one Zn, and up to 17% too large at three O. With semicore potentials, which we tried afterwards, its median miss was 18%. We found none at In or H, or in a film. Sites with no such form, which can be most of them, give no value. Two sites that lead to one form count once, and a quantity is over those that have it in all its methods. The methods share their atoms, so they can agree on a difference that is only the sample's scatter."], "members": [{"member": "In:Ga:Zn = 3:1:0, cooled at 10 K/ps", "note": "Over 8 values, with a standard error of about 2.5. In 2, the form leaves a lasting rearrangement of the film. In 2, the form lies over another that a wider search found at its site. In 1, the form relaxes to another structure in HSE06.", "r²SCAN": 19.9, "LAK": 20.0, "HSE06": 20.7}, {"member": "In:Ga:Zn = 2:1:0, cooled at 10 K/ps", "note": "Over 14 values, with a standard error of about 2.0. In 6, the form leaves a lasting rearrangement of the film. In 2, the form relaxes to another structure in HSE06. In 5, the form lies over another that a wider search found at its site.", "r²SCAN": 21.6, "LAK": 21.7, "HSE06": 22.4}, {"member": "In:Ga:Zn = 1:1:0, cooled at 10 K/ps", "note": "Over 11 values, with a standard error of about 2.9. In 4, the form leaves a lasting rearrangement of the film. In 5, the form lies over another that a wider search found at its site.", "r²SCAN": 21.6, "LAK": 21.6, "HSE06": 22.3}, {"member": "In:Ga:Zn = 1:2:0, cooled at 10 K/ps", "note": "Over 21 values, with a standard error of about 3.5. In 8, the form leaves a lasting rearrangement of the film. In 8, the form lies over another that a wider search found at its site.", "r²SCAN": 28.5, "LAK": 28.5, "HSE06": 29.5}, {"member": "In:Ga:Zn = 1:5:0, cooled at 10 K/ps", "note": "Over 32 values, with a standard error of about 1.4. In 8, the form lies over another that a wider search found at its site. In 15, the form leaves a lasting rearrangement of the film.", "r²SCAN": 24.8, "LAK": 24.8, "HSE06": 25.7}, {"member": "In:Ga:Zn = 0:1:0, cooled at 10 K/ps", "note": "Over 39 values, with a standard error of about 1.7. In 10, the form lies over another that a wider search found at its site. In 15, the form leaves a lasting rearrangement of the film. In 2, the form relaxes to another structure in HSE06.", "r²SCAN": 24.0, "LAK": 24.1, "HSE06": 24.8}], "agreement": {"margin": 4.9, "all methods": {"on_each_member's_sign": {"agree": 6, "disagree": 0}, "on_each_pair's_order": {"agree": 3, "disagree": 0, "too_close_to_tell": 12}}, "LAK against r²SCAN": {"on_each_member's_sign": {"agree": 6, "disagree": 0}, "on_each_pair's_order": {"agree": 3, "disagree": 0, "too_close_to_tell": 12}, "mean_difference": 0.05, "mean_absolute_difference_as_percent_of_the_mean_size": 0.2, "mean_absolute_difference_in_changes_between_members_as_percent_of_their_mean_size": null}, "HSE06 against r²SCAN": {"on_each_member's_sign": {"agree": 6, "disagree": 0}, "on_each_pair's_order": {"agree": 3, "disagree": 0, "too_close_to_tell": 12}, "mean_difference": 0.833, "mean_absolute_difference_as_percent_of_the_mean_size": 3.6, "mean_absolute_difference_in_changes_between_members_as_percent_of_their_mean_size": null}}}]}